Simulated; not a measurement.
{"formula": "Ti2Fe2CoRhGa2", "space_group": "P-4m2", "property": "altermagnetism and spin splitting", "method": {"name": "r²SCAN", "program": "dft", "known_error": "Its classing of a given order agreed with a second analysis for all 137 antiferromagnets in our tests, so it is as sure as the calculated order and structure."}, "notes": ["The remaining notes are on the crystal's structure and ground state.", "r²SCAN puts the magnetic metals Cr, Fe and Co too low in energy beside many of their compounds, so one that has been made can seem unstable, most of all where that element is among its competing phases."], "caution": "The crystal's structure or ground state is in some doubt; see the notes after the results.", "values": {"is_altermagnet": false, "largest_spin_moment_within_a_sphere_μB": 0.76}, "structure": {"cell": {"a": 4.134, "c": 5.857}, "sites": [["Ti", "2g", 0, 0.5, 0.2442], ["Fe", "1a", 0, 0, 0], ["Fe", "1c", 0.5, 0.5, 0.5], ["Co", "1b", 0.5, 0.5, 0], ["Rh", "1d", 0, 0, 0.5], ["Ga", "2g", 0, 0.5, 0.7574]], "relaxed_in": "r²SCAN", "starting_structure": "a calculated one from the Open Quantum Materials Database"}, "ground_state": {"method": "r²SCAN", "program": "dft", "energy_above_hull_meV_per_atom": 44, "magnetic_order": "antiferromagnetic"}, "notes_on_the_results": {"notes": ["In the calculated order, spins are opposed in half of the Fe2–Fe2 pairs at 4.13 Å and in all at 5.85 Å. An element's sites are numbered as they come in the structure. The real crystal's pattern can be another.", "It isn't an altermagnet, since a translation takes one spin's atoms to the other's, which makes the two spins' bands the same at every k-point. None of the orders that were searched is one.", "The remaining notes are on the crystal's structure and ground state.", "DFT often gives a metal weak moments that the real one lacks, so this one's may not be real."]}}